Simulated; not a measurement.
{"material": "amorphous Hf₇₆La₁₆Si₈ oxynitride with 44% N", "nominal_atomic_percent": {"Hf": 29.53, "La": 6.22, "N": 26.9, "O": 34.24, "Si": 3.11}, "how_its_cells_were_made": "The learned potential PET-MAD-S 1.6 cooled 6 melts of about 100 atoms (starting temperature 4300 to 4500 K) at 94 to 99 K/ps, with its pressure corrected to DFT's, to 45% of their starting temperature, and then to 300 K in a few ps. VASP, in r²SCAN+rVV10 without spin, then relaxed each glass's atoms and volume at 0 K. Springs kept the hot anions from pairing. So fast a quench leaves more disorder than a real glass has, and the composition may really crystallise or unmix.", "cells": 6, "density": {"method": "The volume that VASP's r²SCAN+rVV10 gave after the learned potential's quench.", "known_error": "It was 4% from the measured density (root mean square) in 45 oxide glasses and dense films.", "g_per_cm3": 8.64}, "thermal_conductivity": {"method": "Calculated by the harmonic theory of Allen and Feldman, in r²SCAN+rVV10 without spin, by our plane-wave PAW DFT code. That relaxed each cell's atoms again at its volume, to 0.003 eV/Å, and found its force constants by perturbation theory, at 500 eV and Γ. They were interpolated to 4×4×4 wavevectors, with the long-ranged forces of the Born charges. A mode's diffusivity sums its couplings to the others by the heat flux, and we gave that sum's delta function a Gaussian's standard deviation of 1 to 1.1 meV, which is four spacings of the lower half of the modes. The modes have Bose–Einstein statistics, and the structure is frozen at every temperature. Anharmonicity, the long free paths of sound waves, any electrons' heat and a film's interfaces are left out.", "known_error": "It usually reads low, and it failed its check on films. For about 55 bulk oxide glasses at room temperature, it gave a median 0.8 of the measured value, and 0.65 to 1.1 for eight in ten. About a quarter of those were measured as diffusivities, which we multiplied by our own heat capacities. For 19 oxide and nitride films the median was 0.8 too, but that range was 0.5 to 1.6, and it predicted the changes between one laboratory's films no better than assuming none. In–Zn and In–Ga–Zn oxides read 0.45 to 0.75, and no oxide of Hf or Zr could be checked. Other temperatures are nearly unchecked, and the cold values can be much lower still, as Si₃N₄'s was at 100 K.", "numerical_tests": "In tests on three to fourteen oxide cells each, other k-points, a higher cutoff or HSE06 moved the value at 300 K by under 2%. Twice the atoms moved Al₂O₃'s by 2%, and SiO₂'s by −1 ± 8%. VASP's force constants, with our own sum, agreed within 3% in two cells.", "at_300_k_w_per_m_k": 0.724, "its_standard_error_over_the_cells": 0.02, "by_cell_at_300_k_w_per_m_k": {"1": 0.77, "2": 0.768, "3": 0.657, "4": 0.717, "5": 0.723, "6": 0.711}, "thermal_diffusivity_at_300_k_mm2_per_s": 0.317, "by_temperature_w_per_m_k": {"100 K": 0.379, "150 K": 0.506, "200 K": 0.602, "250 K": 0.673, "300 K": 0.724, "400 K": 0.789, "500 K": 0.825, "600 K": 0.847}}, "minimum_thermal_conductivity": {"method": "Cahill and Pohl's formula, for comparison, with the speeds of sound from Voigt's averages of VASP's r²SCAN+rVV10 elastic constants. For those a learned potential proposed how the ions follow a strain.", "known_error": "For about 75 oxides and nitrides, the value at 300 K was a median 1.0 times the measured one, and 0.7 to 1.6 for eight in ten. Such cells' Young's moduli average about a fifth under the measured ones, so the speeds are probably a tenth low.", "longitudinal_and_transverse_speeds_km_per_s": [4.68, 2.44], "at_300_k_w_per_m_k": 0.85, "at_high_temperature_w_per_m_k": 0.93}, "thermodynamics": {"method": "Our harmonic sums over the same r²SCAN+rVV10 modes of our DFT code, at constant volume.", "known_error": "They weren't checked against measurements. They leave out anharmonicity, expansion, the glass transition and the configurational entropy.", "heat_capacity_j_per_g_k": {"100 K": 0.119, "150 K": 0.171, "200 K": 0.211, "250 K": 0.241, "300 K": 0.264, "400 K": 0.294, "500 K": 0.311, "600 K": 0.321}, "vibrational_entropy_at_300_k_j_per_k_and_mole_of_atoms": 21.2, "zero_point_energy_mev_per_atom": 67.9}, "vibrations": {"method": "Our sums over the same harmonic r²SCAN+rVV10 modes and Allen–Feldman diffusivities of our DFT code, with the cells pooled. A participation ratio is 1 where all atoms share a mode's energy equally.", "known_error": "They weren't checked against measurements. In four cells of various glasses, VASP's wavenumbers agreed within about 5 cm⁻¹ (root mean square). So small a cell describes the lowest band poorly, and overstates a localised mode's participation ratio.", "columns": ["per cent of the modes", "their mean diffusivity in mm²/s", "per cent of the conductivity at 300 K", "their mean participation ratio at Γ", "per cent of the infrared intensity at Γ, by the Born charges of every cell"], "by_wavenumber_per_cm": {"0 to 100": [11.9, 0.499, 24.6, 0.24, 1.1], "100 to 200": [21.1, 0.332, 28.0, 0.28, 4.9], "200 to 300": [13.4, 0.22, 11.0, 0.29, 14.5], "300 to 400": [12.1, 0.296, 11.8, 0.29, 23.2], "400 to 500": [12.4, 0.291, 10.4, 0.27, 20.3], "500 to 600": [11.4, 0.286, 7.9, 0.26, 15.5], "600 to 700": [7.2, 0.291, 4.1, 0.24, 8.3], "700 to 800": [5.6, 0.196, 1.8, 0.15, 5.0], "800 to 900": [3.1, 0.089, 0.3, 0.07, 3.7], "900 to 1000": [1.5, 0.06, 0.1, 0.03, 2.7], "1000 to 1100": [0.4, 0.025, 0.0, 0.02, 0.8]}}, "dielectric_response": {"method": "Perturbation theory in r²SCAN+rVV10 by our DFT code, on a shifted 2×2×2 mesh, with the ions' part from the harmonic modes at Γ. One soft mode can dominate that part in a cell, so these are medians over every cell.", "known_error": "These weren't themselves checked against measurements. In 356 oxide cells both constants were a median 2% above those of a method in VASP, whose static constant erred by about 25% against measured oxides. That one was 1.6 to 1.8 times too high for five of nine films with much La or Zr, and only 0.4 to 0.6 of the four highest measured constants, those of Nb₂O₅, SrTa₂O₆, LaLuO₃ and a bismuth borate.", "electronic_dielectric_constant": 5.32, "static_dielectric_constant": 23.3, "mean_born_charges_e": {"Hf": 4.69, "La": 4.34, "N": -3.16, "O": -2.65, "Si": 3.37}}, "run_times": ["r²SCAN+rVV10 relaxation, perturbation theory with a field and Allen–Feldman sums in our DFT code, 6 runs (98 to 103 atoms): 851 to 1,347 s each on 16 vCPUs (AMD EPYC)."]}